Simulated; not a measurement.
{"formula": "ScAlGe", "space_group": "Cmcm", "property": "surface energy and work function", "of": {"face": "(0 0 1)", "terminations": ["ScGe, with Al at 1.38 Å beneath it as cut", "Al, with ScGe at 1.38 Å beneath it as cut"]}, "method": {"name": "r²SCAN on a slab", "program": "dft", "known_error": "In our r²SCAN tests, work functions were 0.2 eV too low on average and up to 0.7 (37 faces of 16 crystals), and five elements' mean surface energies within 21% of measurement; compounds' are untested."}, "notes": ["The surface stress is rough: in our test on one face of a metal, it went from 0.8 to 1.9 N/m with the mesh and the thickness.", "The slab's two sides differ, so its energy and stress are their means, and any pair of numbers is in the order of the terminations.", "The slab is bare and stoichiometric. A learned potential (PET-OMat) chose its cut and starting positions, from which r²SCAN relaxed it, with its middle held. A reconstruction may have been missed, and no other thickness was tried."], "structure": {"cell": {"a": 3.916, "b": 9.935, "c": 5.513}, "sites": [["Sc", "4c", 0, 0.3126, 0.25], ["Al", "4a", 0, 0, 0], ["Ge", "4c", 0, 0.6154, 0.25]], "relaxed_in": "r²SCAN", "starting_structure": "a calculated one from the Materials Project", "slab": {"atoms": 18, "thickness_A": 16.5, "surface_cell": {"a": 3.92, "b": 5.34, "gamma": 68.5}}}, "values": {"mean_surface_energy_J_per_m2": 1.23, "work_function_eV": [4.09, 4.27], "mean_tensile_surface_stress_averaged_over_directions_N_per_m": 1.8, "outer_atoms_move_out_from_slab_middle_A": [{"Sc": -0.13, "Ge": 0.14}, {"Al": -0.08}]}, "ground_state": {"method": "r²SCAN", "program": "dft", "energy_above_hull_meV_per_atom": 0, "magnetic_order": "none"}, "notes_on_the_results": {"notes": ["The cut breaks 15.4 Sc–Al (3.03 to 3.40 Å), 10.3 Al–Ge (2.65 Å), 10.3 Sc–Ge (2.85 Å), 10.3 Sc–Sc (3.60 Å) and 5.1 Al–Al (2.76 Å) bonds per nm², for the two new faces together.", "Another cut of this face gives 1.21 J/m²."]}, "run_times": {"this_property": ["The learned potential PET-OMat, first guess at the structure, which DFT may not use (6 atoms): 9 s on 4 vCPUs (AMD EPYC).", "The learned potential PET-OMat, screening and relaxations of candidate slabs, 3 runs (at most 112 atoms): from 32 s (1 face) to 1.8 min (12 faces) on 16 vCPUs (AMD EPYC), summing to 2.9 min.", "r²SCAN relaxation in a fixed cell, 5 runs (cell with vacuum): from 18 s (18 atoms, 70 k-points, 4 steps) to 38 s (36 atoms, 35 k-points, 6 steps) on 16 vCPUs (AMD EPYC), summing to 2.4 min.", "r²SCAN single point, 10 runs: from 10 s (6 atoms, 1,960 k-points) to 62 s (36 atoms, 88 k-points, cell with vacuum) on 16 vCPUs (AMD EPYC), summing to 4.3 min.", "Together these used 2.6 vCPU-hours.", "These runs were for 5 cuts of its faces together."]}}